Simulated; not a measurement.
{"formula": "PdBr3F", "space_group": "C2/m", "property": "optical response and colour of a metal", "method": {"name": "r²SCAN", "program": "dft", "known_error": "In our tests on 21 metals, its reflectance near 633 nm missed the measured one by 4 percentage points in the median, but by 19 to 28 in copper, TiN and AuAl₂, and in an earlier test by 38 in VN."}, "notes": ["The spectrum is that of independent particles, without local fields or spin–orbit coupling. The free electrons' damping isn't calculated, but taken as 0.1 eV. The transitions between bands are smeared by 0.1 eV, and their lifetimes, which would smooth peaks and dips, are left out.", "A reflectance is a flat surface's at normal incidence, and the colour is that of its mirror reflection in daylight. They and ε are means over polarisations. The film is free-standing and has that mean ε, and the sunlight is AM1.5G. The sphere is far smaller than the wavelength, and a value for a range is a mean over photon energy.", "The lowest plasmon is taken as the first energy at which ε₁ rises through zero with an ε₂ under 2, or under 5 if that zero is sharp. The strongest peak of energy loss can lie far higher."], "caution": "Some of these results are doubtful; see the notes after them.", "values": {"unscreened_plasma_energy_of_free_electrons_eV": 3.66, "least_unscreened_plasma_energy_over_polarisations_eV": 1.42, "polarisation_of_plasmon_and_onset": "in the direction in which the crystal conducts best", "lowest_plasmon_eV": 5.89, "interband_onset_eV": null, "reflectance_percent": {"450 nm": 31, "550 nm": 36, "633 nm": 38, "650 nm": 39}, "permittivity_at_633_nm": {"ε1": 0.89, "ε2": 4.4}, "interband_ε2": {"0.5 eV": 3.6, "0.75 eV": 1.2, "1 eV": 2.2, "1.25 eV": 4.1, "1.5 eV": 7.0, "2 eV": 4.1, "3 eV": 4.5, "5 eV": 2.4}, "colour_CIELAB": {"L*": 66, "a*": -1, "b*": 6, "C*": 6}, "sunlight_absorbed_by_an_opaque_piece_percent": 59, "daylight_through_a_10_nm_film_percent": 62, "width_of_hyperbolic_range_eV": 0.91, "absorption_of_a_small_sphere_in_water_um2_per_um3": {"400 to 700 nm": 30, "700 to 1350 nm": 6.1}, "mean_interband_ε2_from_800_to_2500_nm": 3.3}, "structure": {"cell": {"a": 9.218, "b": 10.62, "c": 5.675, "beta": 122.25}, "sites": [["Pd", "2a", 0, 0, 0], ["Pd", "2d", 0, 0.5, 0.5], ["Br", "4g", 0, 0.2316, 0], ["Br", "4h", 0, 0.2643, 0.5], ["Br", "4i", 0.2251, 0, 0.495], ["F", "4i", 0.3653, 0, 0.0983]], "relaxed_in": "r²SCAN", "starting_structure": "a calculated one from the Alexandria database"}, "ground_state": {"method": "r²SCAN", "program": "dft", "energy_above_hull_meV_per_atom": 76, "magnetic_order": "none"}, "notes_on_the_results": {"notes": ["The free electrons' plasma energy is 3.66 eV (6.0 along c, 1.5 along b and 1.4 perpendicular to the bc plane). The plasmon is given for light polarised in the direction in which the crystal conducts best. That polarisation's ε₁ first rises through zero at 2.97 eV, but with an ε₂ of 3.7 that is too damped to count as a plasmon. With such a loss a zero counts only if its width is under a fifth of its energy, and this one's width is 1.15 eV. The lowest zero that is sharp, or has little loss, is the plasmon at 5.89 eV.", "Up to 8 eV, the mean ε₂ of the transitions between bands has local peaks of 7.4 at 1.6 eV, 5.8 at 2.6 eV and 1.4 at 7.5 eV. For light polarised in the direction in which the crystal conducts best, the ε₂ of the transitions between bands is already over 1 at 0.3 eV, the lowest energy that is looked at, so no onset is given. A clear window, in which it stays under 1 just above the plasmon, is looked for only where the plasmon lies under 5 eV.", "At 633 nm, by axis, ε is −6.1 + 4.4i at 19° from c, 2.2 + 4.5i at 51° from a and 6.7 + 4.4i along b. Depending on the polarisation, the reflectance runs from 23 to 67%, a contrast of 44 points.", "Between 0.5 and 5 eV, a small sphere of it in water absorbs with its most prominent peak at 4.61 eV, where its cross-section for each volume is 82 μm² per μm³ and ε is −2.0 + 2.7i for the polarisation that absorbs most. The sphere's plasmon needs ε₁ near −3.5 and a small ε₂.", "From 0.58 eV to 1.49 eV the crystal is hyperbolic: ε₁ is negative for one polarisation and positive for another, and in both larger in size than ε₂. The loss matters least at 0.84 eV, where ε is −47 + 8.1i along c and 6.5 + 1.1i perpendicular to the bc plane. Its lower end is set by the positive ε₁, and just beyond it ε is 1.5 + 1.8i along b. Its upper end is set by the positive ε₁, and just beyond it ε is 7.1 + 7.2i along b. The next widest such range is from 1.74 to 2.24 eV.", "Local fields would change ε most for light polarised perpendicular to its chains. Its free electrons move almost only along one direction. Such a metal often opens a gap by a Peierls distortion, which needs a larger cell or less symmetry than the relaxation allows.", "The remaining notes are on the crystal's structure and ground state.", "In our runs, under 1% of the halogen-rich crystals that began from a measured structure were metals without moments. So the real crystal may distort, split its valences or take moments, and have a gap, though HSE06 seldom opened one in such a metal's own structure."]}, "run_times": {"this_property": ["r²SCAN single point with independent-particle optics (10 atoms, 256 k-points, 128-point k-mesh for the optics, 124 bands, k·p interpolation between the k-points): 56 s on 16 vCPUs (Intel Xeon)."]}}